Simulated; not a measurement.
{"formula": "HfFeNiAl", "space_group": "F-43m", "property": "magnetic moments under pressure", "method": {"name": "r²SCAN, from cells of slightly less and more volume with the shape and atoms relaxed, at 0 K", "program": "dft", "known_error": "In our tests of r²SCAN on three strongly magnetic metals, the net moment's fall with pressure was within 12% of the measured one in two of them, but three times too small in YFe₂, and in 29 crystals whose d ln m/d ln V was 1 or more, another meta-GGA found no magnetic order in half, and typically differed by a factor of two in the rest."}, "notes": ["The values leave out spin–orbit coupling.", "The remaining notes are on the crystal's structure and ground state.", "r²SCAN puts the magnetic metals Cr, Fe and Co too low in energy beside many of their compounds, so one that has been made can seem unstable, most of all where that element is among its competing phases.", "r²SCAN can give a metal moments that are too large, or that the real one lacks, and can choose the wrong order."], "values": {"log_moment_slope_with_log_volume": 2.38, "hydrostatic_bulk_modulus_GPa": 156}, "structure": {"cell": {"a": 6.053}, "sites": [["Hf", "4a", 0, 0, 0], ["Fe", "4c", 0.25, 0.25, 0.25], ["Ni", "4d", 0.75, 0.75, 0.75], ["Al", "4b", 0.5, 0.5, 0.5]], "relaxed_in": "r²SCAN", "starting_structure": "a calculated one from the Open Quantum Materials Database"}, "ground_state": {"method": "r²SCAN", "program": "dft", "energy_above_hull_meV_per_atom": 88, "magnetic_order": "antiferromagnetic"}, "notes_on_the_results": {"notes": ["With 2% less and more volume (steps of 0.02 in ln V), and the shape and atoms relaxed, in the same magnetic order, the pressure changes by +3.28 and −2.97 GPa, which is a bulk modulus of 156 GPa.", "The integral of the spin density's size, which is 0.54 μB per atom, changes by −4.61% when squeezed and by +4.93% when stretched, so d ln m/d ln V is 2.38."]}, "run_times": {"this_property": ["r²SCAN relaxation in a fixed cell, 5 runs (8 atoms, 768 k-points, spin-polarised, 1 step): 16 to 48 s each on 16 vCPUs, summing to 2.8 min."]}}